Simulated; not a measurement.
{"formula": "MgTaCo4", "space_group": "F-43m", "property": "orbital make-up of the electronic states", "method": {"name": "r²SCAN, with Löwdin's projections of the states", "program": "our DFT code", "known_error": "In our tests on 61 crystals, our DFT code and VASP agreed within 0.05 eV on a centre and 1 point on a share nine times in ten, but another choice of orbitals often changes a share by 10 to 60% of itself, and typically moves a centre by 0.1 eV, or by 0.3 for an early metal's d and 0.7 for a metal's p."}, "notes": ["Our DFT code projects the states on free atoms' orbitals, made orthogonal by Löwdin's method, and our own script averages over energy, so counts and shares are approximate.", "A shell's centre is the mean energy of the middle 80% of its filled states, over all its element's atoms, and its marks are the means around their 10% and 90% points. Its count includes its share of the bonds, so a formally empty shell has one too.", "Energies are from the Fermi level, and states are counted down to −12 eV, or −17 for Ta 5d. A shell may have gaps between its marks, so its centre is a mean and needn't be a level. Weight in a distant band can pull a mark far out, and the centre too.", "Densities of states are of both spins, and are converged to about 5%, except beside narrow peaks and in dips. Those at the Fermi level are averaged over about 0.1 eV, so beside a steep edge they take in its tail.", "The rest of the states lies in shells that aren't named, such as most elements' outer s, or in no orbital, as between the atoms. Most metals' empty p shells aren't projected on, so their neighbours' counts and shares take in part of that weight.", "These states are calculated without spin–orbit coupling, which would split Ta 5d.", "The remaining notes are on the crystal's structure and ground state.", "r²SCAN puts the magnetic metals Cr, Fe and Co too low in energy beside many of their compounds, so one that has been made can seem unstable, most of all where that element is among its competing phases.", "r²SCAN can give a metal moments that are too large, or that the real one lacks, and can choose the wrong order."], "structure": {"cell": {"a": 6.735}, "sites": [["Mg", "4a", 0, 0, 0], ["Ta", "4c", 0.25, 0.25, 0.25], ["Co", "16e", 0.6244, 0.6244, 0.6244]], "relaxed_in": "r²SCAN", "starting_structure": "a calculated one from the Alexandria database"}, "values": {"filled_shells": {"Ta 5d": {"electrons_per_atom": 4.3, "centre_eV": -2.88, "lower_mark_eV": -5.0, "upper_mark_eV": -0.8}, "Co 3d": {"electrons_per_atom": 7.8, "centre_eV": -2.69, "lower_mark_eV": -4.5, "upper_mark_eV": -0.8}}, "states_at_the_fermi_level_per_eV_per_atom": 0.99, "mean_states_per_eV_per_atom_in_ranges_from_the_fermi_level": {"−1.5 to 0 eV": 0.89, "−0.3 to 0 eV": 1.1, "0 to 0.3 eV": 0.85, "0 to 1.5 eV": 0.98}, "shares_at_the_fermi_level_percent": {"Co 3d": 82, "Ta 5d": 9, "the rest": 9}, "states_at_the_fermi_level_per_eV_per_atom_of_its_element": {"Ta 5d": 0.54, "Co 3d": 1.21}}, "ground_state": {"method": "r²SCAN", "program": "our DFT code", "energy_above_hull_meV_per_atom": 46, "magnetic_order": "ferromagnetic"}, "notes_on_the_results": {"notes": ["Within 1.5 eV of the Fermi level the density of states, per eV and atom and averaged over about 0.1 eV, is highest (1.63) at −1.30 eV. It stays above half of that from −1.48 to −1.12 eV. Within 1.5 eV of the Fermi level it is lowest (0.55) at −0.85 eV."]}, "run_times": {"this_property": ["Our DFT code, r²SCAN single point with density of states (6 atoms, 9×9×9 k-mesh, 17×17×17 k-mesh for the density of states, spin-polarised): 81 s on 4 vCPUs (AMD EPYC)."]}}